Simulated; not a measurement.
{"material": "amorphous Y₂O₃ on AlGaAs₂", "family": "amorphous insulators on silicon, germanium and other cubic channels", "design": {"channel": "AlGaAs2", "host": "Y", "guest": null, "share": 0.1, "nitrogen": 0}, "what": "band alignment of amorphous Y₂O₃ and AlGaAs₂(001), as the mean of 10 stacks", "method": "A stack is periodic, with two abrupt interfaces on AlGaAs₂(001), and has no native oxide, interlayer, hydrogen or fixed charge. Both of the channel's faces end in Al and Ga. The insulator has just enough extra anions to take the electrons of the faces' cut bonds. The channel is an unstrained, ordered cell of eight atoms, and not a random alloy. The insulator was melted and quenched between the faces by the learned potential PET-MAD, with every mass set to 25 u, under restraints that keep the channel whole, its back bonds free of anions, the anions apart and the film unpolarised. Then r²SCAN relaxed it for up to about eight steps at one k-point, with the channel's inner planes held, and lined up the two sides by the potentials at their atoms. The insulator's edges are medians over 6 cells of the glass alone, which PET-MAD quenched and r²SCAN relaxed. They are from PBE0 with 1/ε∞ of exact exchange, in one snapshot of PET-MAD's zero-point and 300 K vibrations. The channel's edges are HSE06's at r²SCAN's lattice, with the valence edge raised as spin–orbit coupling raises r²SCAN's. The code is our DFT code, but for the channel's lattice and spin–orbit shift and the glass's ε∞, which are VASP's. The optical permittivity is from r²SCAN in VASP.", "check_against_measurements": {"summary": "This method failed its check, against internal photoemission from one group on 12 channels and photoemission from seven groups on silicon. Between channels, a change in the insulator's conduction edge over the channel's valence edge was 0.68 eV off (root mean square), where 0.5 was allowed and predicting no change gives 0.70. A change of insulator was 0.69 eV off for electrons, against 0.64, and 0.87 for holes, against 0.92. Without silica, both were about twice as far off as predicting no change. Against internal photoemission, the conduction edges of insulators other than silica lay 0.5 eV too low on silicon, on average, and 0.5 eV too high on germanium. Barriers for holes were 0.7 eV too high on average, and Al₂O₃'s and HfO₂'s on silicon 0.9 to 2.3 eV too high. Nine of the alloy channels weren't compared, SiGe among them. The channel's gap, which the barrier for electrons subtracts, is unchecked, as are the density, the permittivity and the bonds.", "properties": {}}, "caveats": ["The potential feels no long-range field, and it sets where the ions near the interface end up, and so the interface's dipole. Melting eight pairs again in r²SCAN moved their mean barriers by up to 0.7 eV, and the standard errors leave that out.", "A stack has a gap if r²SCAN gives it over 0.3 eV at its one k-point. The others are averaged in, and the mean is unsound if they are the majority.", "By our own rule, a cell is partly crystallised if its cations' strongest Bragg peak is over half a perfect crystal's. Glassy ones have 0.15 to 0.4 of it, and some lie between.", "The hybrid's gaps of these glasses can miss those of real films by about 2 eV either way. Silica's is 9.9 eV against a measured 8.9 (Afanas'ev and Stesmans, 2000)."], "percent_of_stacks_with_a_gap": 100.0, "channel_gap_ev": 1.736, "values": {"electron_barrier_ev": 1.066, "hole_barrier_ev": 2.662, "insulator_gap_ev": 5.464, "density_g_cm3": 4.997, "optical_permittivity": 3.81}, "standard_errors_of_sampling": {"electron_barrier_ev": 0.097, "hole_barrier_ev": 0.082, "insulator_gap_ev": 0.091, "density_g_cm3": 0.03, "optical_permittivity": 0.018}, "standard_deviation_between_stacks_ev": 0.236, "with_the_glass_edges_from": {"r2scan": {"electron_barrier_ev": 0.402, "hole_barrier_ev": 1.622}, "hse06": {"electron_barrier_ev": 0.673, "hole_barrier_ev": 2.346}, "dielectric_dependent_pbe0_at_rest": {"electron_barrier_ev": 1.051, "hole_barrier_ev": 2.822}}, "partly_crystallised_but_counted_with_the_rest": {"stacks": "0 of 10", "cells_of_the_glass": "3 of 6"}, "definitions": "The barrier for holes is the channel's valence edge less the insulator's, and that for electrons is the insulator's conduction edge less the channel's. By our own rule, the glass's valence edge passes over one filled level for every 20 anions, which in oxides usually puts it 0.2 to 0.7 eV under the highest, and with nitrogen can put it further. Its conduction edge passes over up to as many empty levels that are spread over fewer than ten atoms.", "run_times": ["r²SCAN and HSE06 on the channel's crystal in our DFT code (8 atoms): 41 s on 16 vCPUs (AMD EPYC).", "melt, quench and vibrations of the glass with PET-MAD, 6 runs (100 atoms): 794 to 1,457 s each on 4 vCPUs (AMD EPYC, Intel Xeon).", "r²SCAN relaxation of the glass in our DFT code, 6 runs (100 atoms): 71 to 793 s each on 16 vCPUs (AMD EPYC, Intel Xeon).", "levels of the glass in our DFT code, once with HSE06 and twice with dielectric-dependent PBE0, 6 runs (100 atoms): 268 to 374 s each on 16 vCPUs (AMD EPYC, Intel Xeon).", "melt and quench of the insulator on the channel with PET-MAD, 10 runs (225 atoms): 452 to 1,203 s each on 16 vCPUs (AMD EPYC, Intel Xeon).", "r²SCAN relaxation of the stack in our DFT code, 10 runs (225 atoms): 166 to 620 s each on 16 vCPUs (AMD EPYC, Intel Xeon)."]}